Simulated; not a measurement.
{"conductor": "NiSi (MnP type)", "space_group": "Pnma", "grain_boundary": "asymmetric 104° boundary (2 -3 5)/(-1 0 -1)", "guest": "C", "series": ["One C atom in each repeat of the asymmetric 104° boundary (2 -3 5)/(-1 0 -1) of NiSi (MnP type)"], "method_of_the_energies": "Plane-wave PAW DFT in our DFT code, at 0 K, without vibrations or spin–orbit coupling. The periodic cell has 322 atoms, and two boundaries about 15 Å apart, which an inversion makes alike. r²SCAN relaxed its atoms (to 0.015 eV/Å, on a coarser mesh, and without the program's test for saddles) and its third vector. The energies are single points on a mesh of 16 k-points in the whole zone, in a single layer along the normal, with a Gaussian smearing of 0.15 eV extrapolated to none, and with the search for lower electronic states on. Those in PBEsol and RPBE are on r²SCAN's structures, scaled evenly to each method's own bulk volume. The plane waves fade out smoothly around 540 eV in r²SCAN, 510 eV in PBEsol and 510 eV in RPBE. The segregation energy is the cost of moving the guest to the boundary from the perfect crystal, so a negative one favours the boundary. In the perfect crystal the guest is taken as an added atom, and has the lowest of 3 forms that r²SCAN relaxed, in holes that a learned potential proposed. That cell is fixed, and has 144 sites and 74 k-points. Any of the host's formula units that are gained or lost count at the bulk's energy. The clean boundary has the same cutoffs and k-points.", "method_of_the_resistance": "Landauer transmission at zero bias between two semi-infinite perfect crystals, from plane-wave PAW DFT in our DFT code, in r²SCAN, PBEsol and LAK (the meta-GGA of Lebeda, Aschebrock and Kümmel), all on one structure. The junction's potential comes from a slab of 482 atoms, with about 15 Å or more of each crystal, k-points that span 38 Å or more, a Gaussian smearing of 0.1 eV and no search for lower electronic states. Each crystal's potential comes from a bulk run of its own. The plane waves fade out smoothly around 540 eV in r²SCAN, 510 eV in PBEsol and 570 eV in LAK. The conductance per area, G, is averaged over the electrons' energies at 300 K, with the atoms at rest, and is summed over 38 inequivalent k-points in r²SCAN, on a fixed mesh of 12×6. With G₁ and G₂ the perfect crystals' ballistic conductances, the specific resistance is 1/G − (1/G₁ + 1/G₂)/2, a formula that takes the arriving electrons' directions to be randomised. 1 fΩ m² is 10⁻¹⁵ Ω m². The junction is one boundary of the periodic cell, cut midway to the next on each side, and not relaxed again. The program's second, refined self-consistent run was left out.", "structure_found_by": "The clean boundary is the lowest that r²SCAN relaxed after a search on learned potentials. The learned potential PET-MAD relaxed one C atom in each of 259 of the boundary's holes, which gave 147 unlike sites that lie within 4 Å of its plane and beside a disturbed atom. This series takes that potential's three lowest, and others spread evenly over its ranks. This one was number 133 from the lowest, and r²SCAN relaxed it, with no annealing. The guests repeat with the cell.", "tests": "For three lone O and C atoms at such boundaries in Ru and Cu, finer meshes at the boundary changed the segregation energy by at most 0.025 eV (2.5%). A finer sum over k-points, with 15 Å of each crystal in place of 11, changed the added resistance by at most 3% of itself. Thicker grains weren't tested with a guest. Without one, grains about 1.7 times as thick changed the resistance by 7% in MoSi2, by 4% in Cu and by under 2% in seven other conductors. On 15 ordered grain boundaries in 11 conductors, 25 Å of each crystal in the slab changed the resistance by at most 0.5%. As a second code, SIESTA with TBtrans repeated 21 of our smaller general boundaries and faults in PBEsol, on the same structures and by the same formula. Of those, 9 had guests, and all were drawn at random. Our DFT code's whole resistance differed from SIESTA's by a median 0.9%, and by at most 19%.", "lab_check": "We found no usable measurement of what a known amount of an impurity adds to a boundary's resistance. On elemental metals' clean boundaries this method missed its lab check, as in earlier studies, since real polycrystals resisted up to several times as much. These energies haven't been compared with measurements.", "geometry": {"chosen": "At random, from the boundaries with unlike planes on the two sides that fit a small periodic cell, are turned by over 15° and lie over 10° from a symmetric one. It stands for a general boundary, but isn't a draw from a real film's.", "lower grain": {"plane": "(2 -3 5)", "along_x": "[1 -1 -1]"}, "upper grain": {"plane": "(-1 0 -1)", "along_x": "[1 -1 -1]"}, "disorientation_deg": 104, "that_smallest_equivalent_rotation's_axis_from_the_boundary's_normal_deg": 90, "largest_strain_of_either_grain_in_the_plane_percent": 0.02, "r²SCAN_lattice_constants_A": [5.111, 3.345, 5.569]}, "doubts": ["Some of these results are doubtful; see the notes after them."], "guests_per_nm2": 0.79, "segregation_energy_eV": {"r²SCAN": 0.29, "PBEsol": 0.32, "RPBE": 0.21}, "resistance": {"r²SCAN": {"specific_resistance_fOhm_m2": 2.2, "conductance_per_fOhm_m2": 0.2587, "perfect_crystal's_ballistic_conductance_per_fOhm_m2": {"lower grain": 0.578, "upper grain": 0.624}, "percent_of_channels_reflected": {"lower grain": 55.2, "upper grain": 58.5}, "percent_that_must_reflect_for_want_of_a_channel_at_the_same_wavevector_of_this_cell": {"lower grain": 2.0, "upper grain": 9.0}, "change_in_the_resistance_on_every_other_k_point_percent": -1.8}, "PBEsol": {"specific_resistance_fOhm_m2": 2.09, "conductance_per_fOhm_m2": 0.2673, "perfect_crystal's_ballistic_conductance_per_fOhm_m2": {"lower grain": 0.584, "upper grain": 0.632}, "percent_of_channels_reflected": {"lower grain": 54.2, "upper grain": 57.7}, "percent_that_must_reflect_for_want_of_a_channel_at_the_same_wavevector_of_this_cell": {"lower grain": 2.0, "upper grain": 10.0}, "change_in_the_resistance_on_every_other_k_point_percent": -1.0}, "LAK": {"specific_resistance_fOhm_m2": 2.28, "conductance_per_fOhm_m2": 0.2522, "perfect_crystal's_ballistic_conductance_per_fOhm_m2": {"lower grain": 0.574, "upper grain": 0.617}, "percent_of_channels_reflected": {"lower grain": 56.1, "upper grain": 59.1}, "percent_that_must_reflect_for_want_of_a_channel_at_the_same_wavevector_of_this_cell": {"lower grain": 2.0, "upper grain": 9.0}, "change_in_the_resistance_on_every_other_k_point_percent": -1.6}}, "its_range_across_methods_as_percent_of_their_mean": 8.7, "resistivity_that_one_such_boundary_across_a_line_every_10_nm_would_add_uOhm_cm": {"r²SCAN": 22.0, "PBEsol": 20.9, "LAK": 22.8}, "the_clean_boundary": {"r²SCAN_energy_J_m2": 0.93, "specific_resistance_fOhm_m2": {"r²SCAN": 1.94, "PBEsol": 1.85, "LAK": 2.01}}, "added_resistance": {"fOhm_m2": {"r²SCAN": 0.26, "PBEsol": 0.24, "LAK": 0.27}, "as_percent_of_the_clean": {"r²SCAN": 13.5, "PBEsol": 13.2, "LAK": 13.7}, "agreement": "Every method has the resistance rise.", "fOhm_m2_on_every_other_k_point": {"r²SCAN": 0.25, "PBEsol": 0.23, "LAK": 0.26}}, "the_boundary": {"about": "In r²SCAN, against the perfect crystal with as many atoms. An atom is disturbed if its dozen or so nearest neighbours lie, as a root mean square, over 0.23 Å from their places on either side, where one of the wrong element counts as missing. Those counts, the distances and the holes are of the host's atoms alone. A guest's neighbours reach to 1.25 times its shortest bond to another element, allowing for the atoms' sizes.", "guests": [{"height_over_the_boundary's_plane_A": 1.5, "neighbours_A": [["Si", 1.82], ["Ni", 1.88], ["Si", 1.94], ["Si", 2.03], ["Ni", 2.11], ["Ni", 2.13]], "Voronoi_volume_A3": 8.6, "Bader_charge_e": -2.18}], "the_guest_in_the_bulk": {"sort": "an added atom", "neighbours_A": [["Si", 1.82], ["Si", 1.9], ["Ni", 1.9], ["Ni", 1.93], ["Ni", 2.0], ["Si", 2.22]], "Voronoi_volume_A3": 8.2, "Bader_charge_e": -2.14}, "farthest_that_a_host_atom_moved_A": 0.69, "with_the_guests": {"repeat's_area_A2": 126.4, "excess_volume_A3_per_A2": 0.28, "disturbed_atoms_per_nm2": 51.4, "thickness_of_their_layer_A": 6.8, "change_in_pairs_within_2.52_A_per_nm2": {"Si–Si": 1.6, "Si–Ni": -16.6, "Ni–Ni": 4.7}, "shortest_distances_A": {"Si–Si": {"here": 2.37, "in_the_bulk": 2.65}, "Si–Ni": {"here": 2.18, "in_the_bulk": 2.26}, "Ni–Ni": {"here": 2.41, "in_the_bulk": 2.64}}, "roomiest_hole's_distance_to_its_atoms_A": {"here": 2.17, "in_the_bulk": 1.93}}, "clean": {"repeat's_area_A2": 126.4, "excess_volume_A3_per_A2": 0.2, "disturbed_atoms_per_nm2": 48.3, "thickness_of_their_layer_A": 6.7, "change_in_pairs_within_2.52_A_per_nm2": {"Si–Si": 1.6, "Si–Ni": -14.2, "Ni–Ni": 7.9}, "shortest_distances_A": {"Si–Si": {"here": 2.36, "in_the_bulk": 2.65}, "Si–Ni": {"here": 2.2, "in_the_bulk": 2.26}, "Ni–Ni": {"here": 2.42, "in_the_bulk": 2.64}}, "roomiest_hole's_distance_to_its_atoms_A": {"here": 2.14, "in_the_bulk": 1.93}}}, "structure": {"repeat_in_the_plane_A": [[8.2657, 0.0, 0.0], [-1.4951, 15.2944, 0.0]], "lower_crystal": {"fills_the_heights_below_A": -0.118, "vectors_A": [[8.2657, 0.0, 0.0], [-1.4951, 15.2944, 0.0], [-1.8056, -5.7854, 0.753]], "atoms_A": [["Ni", 1.234, 1.689, 2.041], ["Ni", 3.964, 3.693, -0.242], ["Ni", 5.085, 5.758, 0.972], ["Ni", 2.355, 3.754, 3.254], ["Si", 4.046, 1.32, 0.018], ["Si", 1.943, 3.712, 0.986], ["Si", 2.272, 6.127, 2.994], ["Si", 4.376, 3.735, 2.026]]}, "atoms_between_A": [["Si", 3.99, 1.337, -0.04], ["Si", 2.781, 13.958, 0.04], ["Si", 3.808, 9.487, 0.287], ["Ni", 6.948, 11.557, 0.338], ["Ni", 2.875, 11.595, 0.367], ["Si", 1.227, -0.009, 0.499], ["Ni", 0.71, 13.202, 0.631], ["Ni", 4.889, 13.265, 0.662], ["Si", 0.899, 8.202, 0.787], ["Si", 1.877, 3.707, 0.852], ["Si", 0.81, 10.829, 0.866], ["Ni", 5.033, 5.78, 0.889], ["Ni", 0.94, 5.824, 0.912], ["Ni", 7.101, 7.426, 1.26], ["Ni", 3.019, 7.48, 1.269], ["Si", 6.204, 9.55, 1.371], ["Si", 7.325, 2.391, 1.377], ["Si", 7.142, 5.034, 1.403], ["Ni", 1.786, 15.268, 1.701], ["Ni", 7.47, 0.037, 1.748], ["Si", 6.947, 13.236, 1.885], ["Si", 4.294, 3.736, 1.899], ["Ni", 5.268, 1.635, 1.92], ["Ni", 1.192, 1.704, 1.938], ["Si", 3.91, 14.586, 2.363], ["Si", 4.118, 11.952, 2.398], ["Si", 5.075, 7.445, 2.469], ["Ni", -0.002, 9.488, 2.557], ["Ni", 4.186, 9.571, 2.567], ["Ni", 2.053, 11.184, 2.875], ["Si", 1.131, 13.306, 2.915], ["Si", 2.159, 6.158, 2.932], ["Ni", 6.221, 11.206, 2.934], ["Ni", 6.34, 3.694, 3.089], ["Si", 2.152, 8.815, 3.097], ["Ni", 2.26, 3.781, 3.115], ["Si", 3.216, 1.671, 3.133], ["Ni", 0.094, 5.375, 3.404], ["Ni", 4.283, 5.426, 3.414], ["Si", 7.455, 7.494, 3.555], ["Si", 0.212, 2.997, 3.665], ["Si", 0.489, 0.345, 3.712], ["Si", 0.039, 11.173, 4.057], ["Ni", 3.173, 13.26, 4.136], ["Ni", -0.876, 13.277, 4.165], ["Si", 5.674, 1.666, 4.188], ["Ni", 5.174, 14.88, 4.338], ["Ni", 1.071, 14.958, 4.468], ["Si", 6.308, 5.357, 4.592], ["Ni", 1.266, 7.459, 4.665], ["Si", 5.378, 9.917, 4.669], ["Si", 5.309, 12.544, 4.718], ["Ni", 5.46, 7.514, 4.756], ["Si", 3.471, 4.089, 5.126], ["Ni", -0.793, 9.156, 5.142], ["Si", 3.377, 6.725, 5.19], ["Ni", 3.355, 9.082, 5.19], ["Si", 2.451, 11.254, 5.212], ["Ni", 3.607, 1.749, 5.327], ["Ni", 7.745, 1.644, 5.337], ["Si", 3.164, 14.971, 5.68], ["Si", 0.375, 5.359, 5.697], ["Ni", 1.408, 3.312, 5.712], ["Ni", 5.583, 3.322, 5.716], ["Si", 1.59, 1.069, 6.162], ["Si", 1.266, 9.204, 6.202], ["Si", 0.433, 13.63, 6.235], ["Ni", 0.275, 11.329, 6.287], ["Ni", 4.508, 11.193, 6.405], ["Si", 5.743, 15.102, 6.602], ["Ni", 6.585, 12.892, 6.649], ["Ni", 2.462, 5.373, 6.789], ["Ni", 6.561, 5.434, 6.82], ["Ni", 2.566, 12.921, 6.854], ["Si", 6.744, 7.771, 6.862], ["Si", 7.584, 3.237, 6.912], ["Ni", 0.669, 7.107, 7.05], ["Si", 6.568, 10.404, 7.077], ["Ni", 4.567, 7.097, 7.142], ["Si", 4.606, 1.867, 7.323], ["Si", 4.499, 4.481, 7.434], ["Si", 4.292, 9.343, 7.868], ["Ni", 3.824, 15.067, 7.876], ["Si", 4.72, 12.846, 8.001], ["Si", 1.847, 3.505, 8.087], ["Si", 1.377, 11.379, 8.26], ["Ni", 2.054, 9.224, 8.272], ["Si", 1.375, 0.05, 8.292], ["Si", 2.707, 6.971, 8.407], ["Ni", 6.143, 14.363, 8.751], ["Si", 1.905, 14.213, 8.803], ["Ni", -0.746, 11.656, 8.803], ["Ni", 3.476, 11.272, 8.858], ["Ni", 6.281, 8.767, 8.938], ["Si", 7.093, 4.895, 8.967], ["Si", 0.128, 7.707, 9.072], ["Ni", 3.787, 2.929, 9.072], ["Si", 6.498, 1.331, 9.076], ["Ni", -0.182, 2.914, 9.076], ["Ni", 0.985, 5.481, 9.082], ["Ni", 5.056, 5.724, 9.213], ["C", 1.86, 8.168, 9.814], ["Ni", 4.572, 0.573, 10.228], ["Ni", 1.431, 12.519, 10.279], ["Ni", 5.522, 12.466, 10.3], ["Ni", 0.352, 0.612, 10.326], ["Si", -0.628, 13.475, 10.344], ["Si", 2.482, 1.462, 10.419], ["Ni", 0.364, 9.546, 10.446], ["Ni", 5.908, 3.527, 10.461], ["Ni", 4.474, 9.707, 10.495], ["Ni", 1.751, 3.618, 10.532], ["Si", 6.593, 10.469, 10.543], ["Ni", 7.149, 6.581, 10.565], ["Ni", 2.938, 6.551, 10.633], ["Si", 5.094, 7.53, 10.656], ["Si", 3.85, 4.482, 10.745], ["Si", 5.042, 14.786, 10.893], ["Si", 3.479, 11.745, 11.078], ["Si", 7.931, 2.658, 11.312], ["Si", 0.903, 5.668, 11.354], ["Si", 2.462, 8.684, 11.449], ["Si", 2.506, 14.083, 11.652], ["Si", 5.434, 1.852, 11.888], ["Si", 1.199, 11.004, 11.989], ["Si", 6.791, 4.9, 12.05], ["Si", -0.113, 7.968, 12.087], ["Si", 1.224, 0.047, 12.389], ["Si", 6.556, 12.237, 12.453], ["Ni", 0.403, 13.184, 12.569], ["Ni", 3.354, 0.89, 12.596], ["Ni", 4.508, 13.211, 12.599], ["Si", 2.635, 3.092, 12.599], ["Si", 5.332, 9.235, 12.603], ["Ni", 7.413, 0.877, 12.689], ["Si", 3.974, 6.177, 12.707], ["Ni", -0.826, 10.101, 12.76], ["Ni", 4.753, 4.001, 12.811], ["Ni", 3.283, 10.194, 12.818], ["Ni", 6.064, 7.083, 12.838], ["Ni", 0.575, 4.028, 12.891], ["Ni", 1.896, 7.072, 12.944], ["Ni", 6.702, 14.032, 14.017], ["Ni", 2.513, 14.076, 14.021], ["Ni", 1.301, 1.792, 14.072], ["Ni", 5.385, 1.828, 14.137], ["Ni", 5.379, 10.983, 14.163], ["Ni", 2.697, 4.921, 14.227], ["Si", 4.631, 14.945, 14.229], ["Ni", 1.208, 10.997, 14.238], ["Ni", 4.076, 7.997, 14.254], ["Ni", 6.765, 4.924, 14.287], ["Si", 7.503, 2.713, 14.299], ["Si", 3.32, 11.949, 14.315], ["Ni", -0.13, 7.996, 14.338], ["Si", 0.622, 5.812, 14.463], ["Si", 2.017, 8.866, 14.481], ["Si", 0.46, 13.144, 14.846], ["Si", 3.321, 0.899, 14.878], ["Si", -0.87, 10.113, 15.032], ["Si", 4.712, 4.019, 15.054], ["Si", 6.084, 7.083, 15.096]], "upper_crystal": {"fills_the_heights_above_A": 15.345, "vectors_A": [[-1.3541, -3.0589, 0.0], [6.9116, -3.0589, 0.0], [-3.16, 1.3985, 3.7652]], "atoms_A": [["Ni", -1.297, 17.619, 16.487], ["Ni", 1.433, 14.581, 16.545], ["Ni", 2.555, 14.085, 14.202], ["Ni", -0.175, 17.122, 14.144], ["Si", 1.516, 16.374, 18.123], ["Si", -0.587, 15.475, 15.704], ["Si", -0.257, 15.329, 12.567], ["Si", 1.845, 16.228, 14.985]]}}, "notes_on_the_results": {"doubts": ["Atoms in the middle between the two boundaries lie up to 0.2 Å from the crystal's sites, so the junction is strained where it meets the perfect crystals, and a longer cell may give other values.", "In r²SCAN, PBEsol and LAK: a crystal's potential in the slab strays from its bulk's by over 0.15 eV somewhere, so the slab may be too short."]}, "run_times": ["relaxations of the guest in the boundary's holes, on the learned potential PET-MAD (322 atoms): 1,772 s on 32 vCPUs (AMD EPYC).", "r²SCAN relaxation of the boundary with its guest, in our DFT code (322 atoms): 434 s on 16 vCPUs (Intel Xeon).", "r²SCAN single points of the grains' perfect crystals, in our DFT code (8 atoms): 9 s on one H200.", "r²SCAN relaxation of the clean boundary, in our DFT code (320 atoms): 12 s on one H200.", "relaxations of the guest in the perfect crystal's holes, on the learned potential PET-MAD (145 atoms): 252 s on 32 vCPUs (AMD EPYC).", "r²SCAN relaxation of the guest in the perfect crystal, in our DFT code, 3 runs (145 atoms): 12 to 14 s each on one H100.", "r²SCAN single point of the perfect supercell, in our DFT code, 2 runs (144 atoms): 12 to 39 s each on one H200.", "r²SCAN single point of the guest in the perfect crystal, in our DFT code (145 atoms): 65 s on one H100.", "PBEsol relaxation of the bulk, in our DFT code (8 atoms): 23 s on 16 vCPUs (AMD EPYC).", "PBEsol single point of the guest in the perfect crystal, in our DFT code (145 atoms): 40 s on one H100.", "PBEsol single point of the perfect supercell, in our DFT code (144 atoms): 33 s on one H200.", "RPBE relaxation of the bulk, in our DFT code (8 atoms): 23 s on 16 vCPUs (AMD EPYC).", "RPBE single point of the guest in the perfect crystal, in our DFT code (145 atoms): 43 s on one H100.", "RPBE single point of the perfect supercell, in our DFT code (144 atoms): 41 s on one H200.", "r²SCAN single point of the bicrystal with its guests, in our DFT code (322 atoms): 1,408 s on 32 vCPUs (AMD EPYC).", "r²SCAN single points of the grains' perfect crystals, in our DFT code (8 atoms): 22 s on one H100.", "PBEsol single point of the bicrystal with its guests, in our DFT code (322 atoms): 543 s on 32 vCPUs (AMD EPYC).", "PBEsol single points of the grains' perfect crystals, in our DFT code (8 atoms): 15 s on one H100.", "RPBE single point of the bicrystal with its guests, in our DFT code (322 atoms): 1,384 s on 32 vCPUs (Intel Xeon).", "RPBE single points of the grains' perfect crystals, in our DFT code (8 atoms): 19 s on one H100.", "r²SCAN single point of the bicrystal, in our DFT code (320 atoms): 73 s on one H100.", "PBEsol single point of the bicrystal, in our DFT code (320 atoms): 36 s on one H100.", "RPBE single point of the bicrystal, in our DFT code (320 atoms): 36 s on one H100.", "r²SCAN transmission in our DFT code, 2 runs (481 to 482 atoms): 273 to 610 s each on one H100.", "PBEsol transmission in our DFT code, 2 runs (481 to 482 atoms): 293 to 323 s each on one H100.", "LAK transmission in our DFT code, 2 runs (481 to 482 atoms): 511 to 562 s each on one H100.", "r²SCAN relaxation of the boundary with its guests taken out again, in our DFT code (320 atoms): 519 s on 16 vCPUs (AMD EPYC)."]}